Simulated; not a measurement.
{"formula": "TaNb3W2Mo6", "space_group": "Immm", "property": "plasma frequency and Fermi velocity", "method": {"name": "r²SCAN", "program": "The DFT code and BoltzTraP2 26.3.1", "known_error": "In our tests on 28 metals, its plasma frequencies missed the measured ones by 13% in the median and were mostly too high, most of all in the magnets Fe and FeSn, at 1.7 and 2.6 times the measured."}, "notes": ["BoltzTraP2 interpolated the bands from 12189 irreducible k-points. The sums over the Fermi surface are at 300 K, without spin–orbit coupling. The plasma frequency is Drude's, unscreened. All electrons are taken to have one mean free path λ, which isn't calculated. Correlations that make electrons heavier are left out."], "values": {"plasma_frequency_eV": 6.62, "rms_fermi_velocity_1e5_m_per_s": 7.79, "resistivity_times_mean_free_path_1e-16_ohm_m2": 9.52, "lowest_plasma_frequency_eV": 6.27, "highest_plasma_frequency_eV": 6.87, "resistivity_times_mean_free_path_along_best_axis_1e-16_ohm_m2": 9.01, "resistivity_times_mean_free_path_along_worst_axis_1e-16_ohm_m2": 10.6}, "structure": {"cell": {"a": 4.552, "b": 8.986, "c": 9.601}, "sites": [["Ta", "2a", 0, 0, 0], ["Nb", "2d", 0.5, 0, 0.5], ["Nb", "4j", 0.5, 0, 0.1693], ["W", "4i", 0, 0, 0.3333], ["Mo", "4h", 0, 0.2472, 0.5], ["Mo", "8l", 0, 0.2493, 0.1676]], "relaxed_in": "r²SCAN", "starting_structure": "a calculated one from the Alexandria database"}, "ground_state": {"method": "r²SCAN", "program": "dft", "energy_above_hull_meV_per_atom": 51, "magnetic_order": "none"}, "notes_on_the_results": {"notes": ["The plasma frequency is 6.87 eV along a, 6.70 along c and 6.27 along b, with a root mean square of 6.62. On their own k-mesh, these sums have 0.45 states per eV and atom at the Fermi level.", "The resistivity times λ is 9.01 × 10⁻¹⁶ Ω m² along c, 9.10 along a and 10.6 along b, with a harmonic mean of 9.52."]}, "run_times": {"this_property": ["r²SCAN single point with band energies, 25 runs (12 atoms, 288 k-points): from 13 s (bands at 71 k-points) to 59 s (bands at 1,112 k-points) on 16 vCPUs (AMD EPYC), summing to 15 min.", "BoltzTraP2, band interpolation and Boltzmann transport, 4 runs (12 atoms, 8 bands): from 6 s (71 irreducible k-points) to 26 s (1,408 irreducible k-points) on 4 vCPUs (AMD EPYC), summing to 56 s.", "BoltzTraP2, band interpolation and Boltzmann transport, 2 runs (12 atoms, 8 bands): 75 s (4,445 irreducible k-points) and 11 min (12,189 irreducible k-points) on 32 vCPUs (AMD EPYC).", "Together these used 11 vCPU-hours."]}}